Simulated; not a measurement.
{"formula": "LaYZn2As2O2", "space_group": "P4mm", "property": "point defect", "of": {"defect": "F on O's site"}, "method": {"name": "HSE06 supercell at one k-point, with the atoms held where r²SCAN left them after a search in PBEsol, and corrected for its size", "program": "VASP 6.6.1, with our DFT code for the band gap and the permittivities, and pydefect 0.10.1 for the correction"}, "notes": ["Charges from +1 to −1 were calculated, in a supercell of 64 atoms whose images lie 11.4 Å apart. There, at one mean-value k-point, away from Γ, VASP relaxed ten defect structures with PBEsol, and then, with r²SCAN, the best at each charge that the defect held. A relaxation stops, often at its first step in the second functional, once it is predicted to gain under 4 meV more in the first or 8 meV in the second, and that gain is counted. One that runs out of steps may have up to 50 meV left. The size correction (after Kumagai and Oba) uses a static permittivity of 19 to 28 by axis.", "Only the nearest neighbours are listed, so longer bonds may be left out.", "A shallow level's depth isn't the hybrid's own, since the model takes its mass and permittivity from the study in r²SCAN.", "The remaining notes are on the crystal's structure and ground state.", "The gap in r²SCAN is typically 20 to 30% too narrow, by our tests."], "caution": "Some of these results are doubtful; see the notes after them.", "structure": {"cell": {"a": 4.014, "c": 9.005}, "sites": [["La", "1a", 0, 0, 0], ["Y", "1b", 0.5, 0.5, 0.2555], ["Zn", "2c", 0.5, 0, 0.6294], ["As", "1a", 0, 0, 0.456], ["As", "1b", 0.5, 0.5, 0.8042], ["O", "2c", 0.5, 0, 0.1415]], "relaxed_in": "r²SCAN", "starting_structure": "a calculated one from the Open Quantum Materials Database"}, "values": {"host_band_gap_eV": 1.57, "stable_charges": [1, 0], "transition_levels": [{"charges": "+1/0", "above_valence_band_eV": 1.57, "below_conduction_band_eV": 0.0, "kind": "shallow donor"}]}, "ground_state": {"method": "r²SCAN", "program": "our DFT code", "energy_above_hull_meV_per_atom": 10, "magnetic_order": "none"}, "notes_on_the_results": {"notes": ["VASP then ran HSE06 on two of the defect's structures and on the perfect cell, with the atoms held. Those are the states that were stable in r²SCAN or might become so, and the hybrid hasn't tested any other charge. The valence-band top is the perfect cell's highest level, moved by r²SCAN's step from its k-point to the true top, and the gap of 1.6 eV is HSE06's by our DFT code.", "As the Fermi level rises through the gap, the defect's charge goes from +1 to 0. (+1/0) is shallow: no deeper state of its electron was found, and a hydrogen-like model with a calculated band mass of 0.27 free-electron masses binds it by under 0.01 eV. No negative state was found to be stable in the gap.", "Counting from the valence-band top, the study from r²SCAN's energies, in the same gap, has (+1/0) shallow, under 0.01 eV from the conduction-band bottom by a hydrogen-like model.", "At a charge of +1, it has 2 Y at 2.38 Å, 2 La at 2.52 Å and 4 O at 2.79 Å, where O had 2 Y at 2.25 Å, 2 La at 2.38 Å and 4 O at 2.84 Å.", "In HSE06 some of the charge is in a band at a charge of 0, so that state is left out.", "At a charge of −1 the extra electrons spread widely from each of the search's usual starting structures that settled in PBEsol, whose conduction band lies too low. So four distorted starting structures were relaxed again at a k-point where that band lies 0.29 eV higher. None gave a settled structure with those electrons localised in the gap. A DX centre isn't ruled out.", "These further numbers aren't settled. A state at a charge of 0 isn't counted, since some of the charge is in a band. If it is counted, then by HSE06's own states, at +1 and 0, (+1/0) lies 0.18 eV inside the conduction band. The energy of so spread an electron depends on the cell. At its one k-point, the perfect crystal's lowest empty level lies 0.41 eV above the conduction-band bottom, and the electron gains up to 0.11 eV by exchange with itself."], "on_the_method": {"known_error": "Twenty donors' levels were 0.13 eV from measured ones on average, but the eight deeper than 0.1 eV were 0.3 off and the worst 1.2."}}, "run_times": {"this_property": ["Our DFT code, r²SCAN single point (8 atoms, 64 k-points): 22 s on 4 vCPUs (Intel Xeon).", "Our DFT code, HSE06 single point with band energies (8 atoms, 147 k-points, bands at 1 k-point): 1.8 min on 16 vCPUs (Intel Xeon).", "Our DFT code, r²SCAN single point with band energies (8 atoms, 128 k-points, bands at 4 k-points): 14 s on 4 vCPUs (Intel Xeon).", "Our DFT code, r²SCAN DFPT Γ-point phonons, permittivity and Born charges with their ground state (8 atoms, 144 k-points, 486-point k-mesh for the density and further k-points of its own for the field's response): 90 s on 16 vCPUs (Intel Xeon).", "pydefect, finite-size charge corrections, 10 runs: 1 to 3 s each on 4 vCPUs, summing to 20 s.", "Its runs, timed or not, include those on the perfect crystal, and the semilocal search for the defect's structures."]}}